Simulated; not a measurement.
{"material": "amorphous SiO₂/largely crystalline HfO₂ with an oxide layer of 75% Eu and 25% Ga", "family": "dipole layers between amorphous silica and largely crystalline hafnia", "design": {"dopant": "Ga", "codopant": "Eu", "share": 75}, "added_cations_1e14_per_cm2": {"Eu": 5.44, "Ga": 1.81}, "method": "Learned potentials made this structure. NEP89 quenched the two films, and PET-MAD relaxed them, and then, with every mass set to 25 u, melted the middle of the stack at 5000 K, held it at 3200 K for 4.5 ps, cooled it to 1400 K in 9 ps and then to 100 K, and relaxed it. r²SCAN in VASP at 420 eV (PAW, Γ point, dipole correction) then relaxed it for up to 12 steps, towards 0.12 eV/Å. Atoms tagged 0 stayed where the potentials put them, and those tagged 2 moved as one body. A threshold shift is the vacuum step of a blank, which is the same stack with a layer of HfO₂, less this stack's. The learned potential is poor for open 4f shells, so it melted Y in place of Eu, and only the DFT relaxation tells the two apart. There Eu is trivalent, with its 4f electrons held in the core, so their levels are left out of the gap. Our DFT code has no PAW file of Eu, Gd or Yb with 4f in the core, so VASP calculated these cells. The undoped ones are our DFT code's.", "check_against_measurements": "This method missed its check: for six elements, differences between mean shifts were 0.32 V off, where 0.25 was allowed and predicting no change gives 0.44. That supports a large change's direction, and not its size. The other quantities are unchecked. No measured shift was compared for Eu. No measured shift was compared for Ga.", "limits": "There is no silicon channel, gate metal or fixed charge, and the layer was put at the interface by hand. The potentials have no explicit long-range electrostatics. PET-MAD's energies favour large dipoles more than r²SCAN's do, so it probably exaggerates differences between layers. The slab's free faces can set its gap. The melt's height is fixed by an assumed volume for each oxide, which the added thickness mostly repeats.", "note": "This is one small glass. Its step scatters from glass to glass by 0.6 to 1.2 V, depending on the layer, so only the mean of many is a prediction. A state's shares are of its weight inside VASP's PAW spheres, and another division would give other shares.", "zero_of_the_shifts": "The blank only adds HfO₂ to HfO₂, which should shift nothing, yet its vacuum step lies 0.26 ± 0.05 V from that of the stack with no layer, for an unknown cause. So the zero of these shifts is unsure by about that much, and those from the blank were mostly more negative than the measured ones.", "threshold_shift_of_all_cells_V": {"mean": -0.338, "standard_error": 0.074, "cells": 128, "mean_from_the_stack_with_no_layer": -0.073}, "r2SCAN": {"vacuum_step_hafnia_less_silica_eV": -1.082, "slab_gap_eV": 4.285, "highest_filled_state_shares": {"O": 0.97, "Si": 0.0, "Hf": 0.0, "Eu": 0.01, "Ga": 0.01}, "lowest_empty_state_shares": {"O": 0.15, "Si": 0.0, "Hf": 0.7, "Eu": 0.15, "Ga": 0.0}, "threshold_shift_V": -0.269, "largest_force_left_eV_per_angstrom": 0.103, "dopants": {"Eu": {"effective_coordination_number": 5.45, "oxygen_bond_angstrom": 2.304, "share_of_its_oxygens_on_Si": 0.3, "share_of_its_oxygens_on_Hf": 0.87}, "Ga": {"effective_coordination_number": 4.48, "oxygen_bond_angstrom": 1.878, "share_of_its_oxygens_on_Si": 0.67, "share_of_its_oxygens_on_Hf": 0.33}}, "Si_O_Si_bridges": 40, "oxygens_on_one_Si": 16, "O_O_bonds": 0}, "structure_from_the_learned_potentials": {"cell_angstrom": [10.5, 10.5, 29.0], "elements": "O O O O Si O O Si O Si O Si O O O O O Si Si O O Si Si Si O Si O O O Si O O O Si Si O O O Si O Si O O Si O Si O O Si O O O O O Si O O O O O O Si O Si Si O O O Si O O Si O O Hf O O O O O Hf O Hf Hf O O O Hf Hf O Hf Hf O O Hf Hf O O O O O O O O O Hf O O Hf Hf O O O O O O O Hf O O O Hf Hf Hf O Hf Hf O O O Hf O O O Hf O O O Hf O Hf O Hf O O O Eu Eu O Eu O O O Ga Eu Eu Eu O O O O O Ga O", "tags": "11101010110011101010101001111111010100000111000000000001100111001111000111221212221211212222211111112212122121221211212111211122221221122111212211111111111111111111", "positions_angstrom": [[2.085, 5.526, 11.472], [7.445, 8.302, 9.73], [9.793, 9.182, 17.476], [5.884, 2.443, 5.693], [5.982, 2.856, 15.813], [0.564, 1.267, 5.608], [7.318, 0.656, 12.387], [8.22, 1.629, 8.493], [8.528, 6.027, 9.774], [3.38, 4.755, 11.045], [4.979, 0.571, 7.459], [3.121, 4.092, 7.876], [9.954, 0.515, 12.015], [0.269, 9.938, 9.659], [0.175, 8.596, 15.0], [8.508, 2.124, 5.454], [9.038, 0.613, 14.359], [9.2, 8.319, 6.07], [1.164, 8.596, 9.186], [8.0, 7.351, 5.464], [5.796, 9.208, 11.65], [5.835, 0.018, 8.712], [6.288, 7.915, 10.825], [1.862, 1.843, 8.97], [3.276, 1.653, 5.824], [4.109, 7.98, 9.17], [8.718, 1.505, 10.024], [3.4, 4.736, 9.371], [8.638, 8.841, 13.029], [1.611, 7.993, 14.386], [7.675, 4.568, 12.123], [0.448, 7.393, 9.922], [7.012, 6.582, 7.742], [8.356, 5.848, 11.413], [3.934, 6.487, 6.363], [2.741, 8.648, 9.694], [9.583, 1.3, 7.69], [5.411, 6.386, 5.669], [4.66, 1.943, 6.643], [0.157, 7.94, 5.421], [6.974, 6.236, 6.14], [2.29, 1.089, 12.792], [3.077, 1.36, 10.003], [8.679, 10.421, 12.938], [1.915, 0.639, 7.879], [9.534, 1.0, 6.087], [1.792, 3.168, 8.008], [2.84, 7.321, 5.504], [8.152, 7.243, 8.702], [7.395, 0.229, 8.305], [2.162, 9.77, 5.618], [4.149, 7.168, 7.805], [7.429, 4.682, 5.822], [3.195, 5.057, 6.588], [1.643, 8.293, 6.001], [5.805, 0.858, 10.11], [4.936, 7.171, 10.304], [9.048, 9.944, 5.819], [7.467, 2.858, 7.735], [9.677, 6.242, 12.22], [3.17, 3.252, 11.675], [5.965, 0.308, 11.616], [4.41, 3.12, 7.732], [1.981, 0.748, 6.233], [3.222, 1.686, 11.593], [0.674, 1.963, 10.059], [5.204, 9.114, 8.892], [4.631, 1.016, 12.31], [7.337, 3.072, 6.127], [9.196, 7.953, 7.673], [1.437, 8.235, 7.598], [10.14, 0.758, 10.4], [4.259, 10.31, 18.55], [7.484, 3.326, 19.993], [2.166, 0.609, 23.151], [0.414, 7.007, 23.575], [1.774, 0.664, 18.378], [2.17, 9.855, 21.567], [5.213, 7.567, 17.043], [5.667, 9.863, 21.563], [9.165, 0.61, 23.149], [5.667, 7.336, 21.764], [0.313, 7.109, 17.336], [5.666, 0.612, 23.147], [7.035, 5.528, 18.888], [9.574, 6.446, 15.914], [5.666, 2.086, 21.757], [9.167, 9.597, 19.354], [7.417, 8.449, 22.047], [7.417, 4.567, 23.52], [5.666, 5.862, 23.152], [0.418, 3.195, 22.049], [3.918, 4.566, 23.524], [9.658, 0.979, 19.262], [0.234, 2.267, 18.243], [2.371, 9.446, 19.366], [2.08, 3.232, 17.879], [3.844, 3.263, 19.935], [4.742, 5.11, 11.861], [9.381, 3.779, 17.673], [0.416, 4.565, 23.52], [9.167, 7.331, 21.754], [7.765, 8.987, 15.657], [7.42, 7.009, 23.574], [5.656, 1.929, 18.755], [7.417, 3.199, 22.046], [2.166, 7.328, 21.761], [7.285, 8.724, 19.933], [3.915, 8.447, 22.051], [8.91, 4.769, 19.378], [7.417, 9.817, 23.522], [0.415, 9.815, 23.518], [7.422, 10.425, 18.143], [2.166, 2.078, 21.759], [7.422, 6.61, 14.45], [3.911, 8.302, 20.01], [3.914, 7.008, 23.579], [5.698, 3.927, 19.176], [9.168, 2.081, 21.759], [1.947, 6.794, 15.428], [5.19, 9.6, 14.516], [2.331, 4.566, 19.374], [3.916, 3.198, 22.049], [3.724, 0.394, 14.29], [5.239, 3.762, 17.019], [5.987, 7.975, 15.256], [2.166, 5.858, 23.152], [5.666, 4.614, 21.565], [3.916, 1.758, 23.575], [3.918, 9.816, 23.524], [8.364, 0.296, 16.372], [7.415, 1.76, 23.572], [9.164, 9.859, 21.564], [0.473, 8.802, 19.951], [5.939, 0.153, 19.455], [9.167, 4.608, 21.563], [0.416, 1.756, 23.578], [4.23, 5.514, 18.85], [6.115, 5.366, 13.229], [2.561, 9.293, 14.765], [9.166, 5.861, 23.146], [1.761, 5.841, 17.951], [0.417, 8.444, 22.046], [2.169, 4.607, 21.568], [10.199, 1.271, 16.486], [6.458, 3.909, 14.664], [5.667, 7.218, 19.159], [1.178, 10.06, 16.449], [0.398, 3.647, 19.868], [0.473, 1.78, 14.163], [1.958, 8.467, 17.694], [4.852, 6.387, 14.613], [9.722, 6.501, 18.861], [0.81, 6.755, 11.588], [3.662, 6.038, 16.556], [3.663, 1.779, 17.557], [8.738, 4.467, 15.514], [7.354, 2.082, 16.213], [2.343, 1.238, 15.577], [1.546, 7.863, 12.822], [4.823, 1.776, 15.439], [10.224, 3.607, 14.432], [8.94, 7.81, 14.608], [7.018, 6.863, 11.815]]}, "structure_after_r2SCAN": {"cell_angstrom": [10.5, 10.5, 29.0], "elements": "O O O O Si O O Si O Si O Si O O O O O Si Si O O Si Si Si O Si O O O Si O O O Si Si O O O Si O Si O O Si O Si O O Si O O O O O Si O O O O O O Si O Si Si O O O Si O O Si O O Hf O O O O O Hf O Hf Hf O O O Hf Hf O Hf Hf O O Hf Hf O O O O O O O O O Hf O O Hf Hf O O O O O O O Hf O O O Hf Hf Hf O Hf Hf O O O Hf O O O Hf O O O Hf O Hf O Hf O O O Eu Eu O Eu O O O Ga Eu Eu Eu O O O O O Ga O", "tags": "11101010110011101010101001111111010100000111000000000001100111001111000111221212221211212222211111112212122121221211212111211122221221122111212211111111111111111111", "positions_angstrom": [[2.127, 5.643, 11.482], [7.44, 8.324, 9.703], [9.674, 9.427, 17.342], [5.884, 2.443, 5.693], [5.955, 2.964, 15.712], [0.564, 1.267, 5.608], [7.308, 0.754, 12.357], [8.22, 1.629, 8.493], [8.533, 6.046, 9.782], [3.344, 4.777, 11.016], [4.979, 0.571, 7.459], [3.121, 4.092, 7.876], [9.943, 0.537, 11.985], [0.25, 9.938, 9.632], [0.123, 8.739, 14.887], [8.508, 2.124, 5.454], [9.02, 0.705, 14.307], [9.2, 8.319, 6.07], [1.149, 8.6, 9.171], [8.0, 7.351, 5.464], [5.802, 9.278, 11.611], [5.835, 0.018, 8.712], [6.271, 7.969, 10.794], [1.862, 1.843, 8.97], [3.276, 1.653, 5.824], [4.088, 7.988, 9.167], [8.724, 1.528, 10.017], [3.37, 4.762, 9.354], [8.565, 8.917, 12.958], [1.567, 8.154, 14.286], [7.704, 4.632, 12.151], [0.423, 7.387, 9.878], [7.012, 6.582, 7.742], [8.362, 5.907, 11.422], [3.934, 6.487, 6.363], [2.722, 8.66, 9.686], [9.583, 1.3, 7.69], [5.411, 6.386, 5.669], [4.66, 1.943, 6.643], [0.157, 7.94, 5.421], [6.974, 6.236, 6.14], [2.289, 1.07, 12.693], [3.119, 1.401, 9.952], [8.653, 10.494, 12.901], [1.915, 0.639, 7.879], [9.534, 1.0, 6.087], [1.792, 3.168, 8.008], [2.84, 7.321, 5.504], [8.152, 7.243, 8.702], [7.395, 0.229, 8.305], [2.162, 9.77, 5.618], [4.149, 7.168, 7.805], [7.429, 4.682, 5.822], [3.195, 5.057, 6.588], [1.643, 8.293, 6.001], [5.811, 0.897, 10.081], [4.91, 7.203, 10.323], [9.048, 9.944, 5.819], [7.467, 2.858, 7.735], [9.662, 6.359, 12.231], [3.004, 3.29, 11.633], [5.959, 0.382, 11.599], [4.41, 3.12, 7.732], [1.981, 0.748, 6.233], [3.214, 1.732, 11.537], [0.687, 1.949, 10.066], [5.191, 9.121, 8.906], [4.646, 1.148, 12.264], [7.337, 3.072, 6.127], [9.196, 7.953, 7.673], [1.437, 8.235, 7.598], [10.136, 0.757, 10.378], [4.185, 10.52, 18.472], [7.417, 3.586, 19.87], [2.088, 0.866, 23.005], [0.335, 7.264, 23.429], [1.685, 0.91, 18.301], [2.091, 10.113, 21.42], [5.111, 7.714, 16.828], [5.589, 10.12, 21.417], [9.087, 0.867, 23.003], [5.588, 7.593, 21.618], [0.239, 7.324, 17.27], [5.588, 0.87, 23.001], [6.965, 5.716, 18.688], [9.524, 6.629, 15.863], [5.588, 2.343, 21.611], [9.081, 9.819, 19.236], [7.339, 8.707, 21.901], [7.339, 4.824, 23.374], [5.588, 6.119, 23.006], [0.34, 3.452, 21.903], [3.839, 4.824, 23.377], [9.519, 1.198, 19.069], [0.145, 2.499, 18.118], [2.277, 9.687, 19.254], [1.974, 3.497, 17.724], [3.764, 3.475, 19.789], [4.751, 5.023, 11.78], [9.334, 4.017, 17.579], [0.338, 4.822, 23.374], [9.089, 7.588, 21.608], [7.679, 9.136, 15.558], [7.341, 7.267, 23.428], [5.633, 2.148, 18.662], [7.339, 3.456, 21.9], [2.088, 7.585, 21.615], [7.223, 8.97, 19.82], [3.837, 8.705, 21.905], [8.832, 5.009, 19.246], [7.338, 10.074, 23.376], [0.337, 10.072, 23.371], [7.296, 10.599, 17.996], [2.088, 2.335, 21.613], [7.377, 6.689, 14.403], [3.793, 8.523, 19.888], [3.836, 7.265, 23.433], [5.637, 4.138, 19.044], [9.089, 2.338, 21.613], [1.88, 6.941, 15.311], [5.16, 9.714, 14.328], [2.246, 4.775, 19.249], [3.838, 3.456, 21.902], [3.7, 0.509, 14.198], [5.193, 3.913, 16.878], [5.941, 8.102, 15.087], [2.088, 6.116, 23.006], [5.588, 4.871, 21.419], [3.837, 2.015, 23.429], [3.839, 10.074, 23.378], [8.326, 0.439, 16.291], [7.337, 2.017, 23.426], [9.086, 10.116, 21.418], [0.382, 9.052, 19.823], [5.872, 0.377, 19.34], [9.089, 4.865, 21.417], [0.338, 2.014, 23.432], [4.155, 5.686, 18.698], [6.07, 5.44, 13.144], [2.529, 9.44, 14.682], [9.088, 6.118, 23.0], [1.667, 6.082, 17.894], [0.339, 8.702, 21.9], [2.09, 4.864, 21.422], [10.13, 1.536, 16.375], [6.354, 3.996, 14.526], [5.58, 7.459, 18.977], [1.096, 10.28, 16.313], [0.327, 3.859, 19.753], [0.441, 1.977, 14.004], [1.849, 8.688, 17.619], [4.815, 6.529, 14.397], [9.601, 6.762, 18.766], [0.798, 6.829, 11.57], [3.599, 6.087, 16.375], [3.593, 2.006, 17.45], [8.666, 4.628, 15.392], [7.363, 2.271, 16.116], [2.336, 1.454, 15.425], [1.531, 8.026, 12.719], [4.842, 1.839, 15.358], [10.271, 3.866, 14.32], [8.884, 7.926, 14.546], [6.997, 6.906, 11.778]]}, "run_times": ["melt and quench of 2 cells with the learned potential PET-MAD, 64 runs (164 atoms): 2,820 to 4,438 s each on 4 vCPUs (AMD EPYC, Intel Xeon).", "r²SCAN relaxation in VASP, 128 runs (164 atoms): 998 to 4,667 s each on 16 vCPUs (AMD EPYC, Intel Xeon).", "HSE06 single point in VASP, 4 runs (164 atoms): 1,735 to 1,908 s each on 16 vCPUs (AMD EPYC, Intel Xeon)."]}